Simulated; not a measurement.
{"formula": "BaDy2Te4", "space_group": "Pnma", "property": "electric field gradients and quadrupole couplings", "method": {"name": "r²SCAN+rVV10", "program": "our DFT code", "known_error": "In our tests on 74 crystals, 83 quadrupole couplings of various elements lay typically 10% from the measured ones, and within 25% four times in five, though small ones can be far off."}, "notes": ["The gradients are for atoms at rest. Vzz is the tensor's principal value of largest size. A coupling is the size of eQVzz/h, for the isotope's tabulated quadrupole moment Q (Stone, IAEA, INDC(NDS)-0833, 2021). A site's number counts its element's sites in the structure's order.", "Spin–orbit coupling is left out, which can move the gradients at and beside Te. In our tests it moved some heavy elements' by next to nothing, and Bi's in Bi₂Se₃ by over half.", "Any hyperfine field from the 4f moments of Dy is left out.", "The remaining notes are on the crystal's structure and ground state.", "Dy is calculated as trivalent, with its 4f electrons held in the core, so their moment and levels are left out. Its PAW file is pslibrary's, regenerated with an added f projector that was set by agreement with VASP.", "Without spin–orbit coupling, a narrow gap in r²SCAN+rVV10 of a compound of Sb, Te, Hg or Tl can be too wide as well as too narrow.", "With spin–orbit coupling a gap in r²SCAN+rVV10 is usually too narrow, so it needn't be nearer the real one than the gap without.", "The ground state's values with spin–orbit coupling are our DFT code's without it, plus the changes that VASP finds in r²SCAN, since our DFT code can't add it with our PAW files that hold 4f electrons in the core."], "caution": "Some of these results are doubtful; see the notes after them.", "values": {"sites": {"Ba": {"Vzz_1e21_V_per_m2": 1.17, "asymmetry": 0.52, "Vzz_axis": "along b", "isotope": "137Ba", "quadrupole_coupling_size_MHz": 6.67, "highest_NQR_line_MHz": 3.48}, "Dy1": {"Vzz_1e21_V_per_m2": null}, "Dy2": {"Vzz_1e21_V_per_m2": null}, "Te1": {"Vzz_1e21_V_per_m2": -4.02, "asymmetry": 0.57}, "Te2": {"Vzz_1e21_V_per_m2": -2.81, "asymmetry": 0.36}, "Te3": {"Vzz_1e21_V_per_m2": -4.05, "asymmetry": 0.21}, "Te4": {"Vzz_1e21_V_per_m2": -5.04, "asymmetry": 0.32}}}, "structure": {"cell": {"a": 13.686, "b": 4.445, "c": 16.159}, "sites": [["Ba", "4c", 0.2385, 0.25, 0.1697], ["Dy", "4c", 0.059, 0.25, 0.3907], ["Dy", "4c", 0.0813, 0.25, 0.9036], ["Te", "4c", 0.0911, 0.25, 0.5765], ["Te", "4c", 0.2955, 0.25, 0.8395], ["Te", "4c", 0.3725, 0.25, 0.529], ["Te", "4c", 0.4727, 0.25, 0.284]], "relaxed_in": "r²SCAN+rVV10", "starting_structure": "a measured one from the Crystallography Open Database"}, "ground_state": {"method": "r²SCAN+rVV10", "program": "our DFT code", "energy_above_hull_meV_per_atom": 0, "magnetic_order_without_4f_moments": "none"}, "notes_on_the_results": {"notes": ["In 10²¹ V/m², Vzz comes out as −2.25 (asymmetry 0.34) at Dy1 and −0.73 (asymmetry 0.95) at Dy2. That isn't given as a value, since the 4f electrons are frozen as a round shell, which leaves out their own gradient.", "Where the asymmetry is near 1, Vzz's sign and axis say little.", "The remaining notes are on the crystal's structure and ground state.", "The ground state's band edges weren't searched for again with spin–orbit coupling, so its gap with that may be too wide."]}, "run_times": {"this_property": ["Our DFT code, r²SCAN+rVV10 single point with electric field gradients (28 atoms, 60 k-points): 34 s on 16 vCPUs (AMD EPYC)."]}}